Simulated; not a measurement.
{"material": "amorphous SiO₂/largely crystalline HfO₂ with an oxide layer of 50% Cs and 50% Nb", "family": "dipole layers between amorphous silica and largely crystalline hafnia", "design": {"dopant": "Cs", "codopant": "Nb", "share": 50}, "added_cations_1e14_per_cm2": {"Cs": 3.63, "Nb": 3.63}, "method": "Learned potentials made this structure. NEP89 quenched the two films, and PET-MAD relaxed them, and then, with every mass set to 25 u, melted the middle of the stack at 5000 K, held it at 3200 K for 4.5 ps, cooled it to 1400 K in 9 ps and then to 100 K, and relaxed it. r²SCAN at 500 eV (PAW, Γ point, dipole correction) then relaxed it for up to 12 steps, towards 0.12 eV/Å. Atoms tagged 0 stayed where the potentials put them, and those tagged 2 moved as one body. The undoped stacks' and crystalline oxides' values were calculated beforehand in the DFT code, with the same PAW files. A threshold shift is the vacuum step of a blank, which is the same stack with a layer of HfO₂, less this stack's.", "check_against_measurements": "This method missed its check: for six elements, differences between mean shifts were 0.32 V off, where 0.25 was allowed and predicting no change gives 0.44. That supports a large change's direction, and not its size. The other quantities are unchecked. No measured shift was compared for Cs. No measured shift was compared for Nb.", "limits": "There is no silicon channel, gate metal or fixed charge, and the layer was put at the interface by hand. The potentials have no explicit long-range electrostatics. PET-MAD's energies favour large dipoles more than r²SCAN's do, so it probably exaggerates differences between layers. The slab's free faces can set its gap. The melt's height is fixed by an assumed volume for each oxide, which the added thickness mostly repeats.", "note": "This is one small glass. Its step scatters from glass to glass by 0.6 to 1.2 V, depending on the layer, so only the mean of many is a prediction. A state's shares are as the DFT code divides it among the atoms, and another division would give other shares.", "zero_of_the_shifts": "The blank only adds HfO₂ to HfO₂, which should shift nothing, yet its vacuum step lies 0.26 ± 0.05 V from that of the stack with no layer, for an unknown cause. So the zero of these shifts is unsure by about that much, and those from the blank were mostly more negative than the measured ones.", "threshold_shift_of_all_cells_V": {"mean": -1.12, "standard_error": 0.103, "cells": 126, "mean_from_the_stack_with_no_layer": -0.86}, "r2SCAN": {"vacuum_step_hafnia_less_silica_eV": 1.182, "slab_gap_eV": 2.138, "highest_filled_state_shares": {"O": 0.95, "Si": 0.0, "Hf": 0.04, "Cs": 0.0, "Nb": 0.0}, "lowest_empty_state_shares": {"O": 0.67, "Si": 0.32, "Hf": 0.0, "Cs": 0.02, "Nb": 0.0}, "threshold_shift_V": -2.066, "largest_force_left_eV_per_angstrom": 0.915, "dopants": {"Cs": {"effective_coordination_number": 4.28, "oxygen_bond_angstrom": 2.93, "share_of_its_oxygens_on_Si": 0.14, "share_of_its_oxygens_on_Hf": 0.57}, "Nb": {"effective_coordination_number": 3.89, "oxygen_bond_angstrom": 1.885, "share_of_its_oxygens_on_Si": 0.0, "share_of_its_oxygens_on_Hf": 0.69}}, "Si_O_Si_bridges": 48, "oxygens_on_one_Si": 0, "O_O_bonds": 0}, "structure_from_the_learned_potentials": {"cell_angstrom": [10.5, 10.5, 30.0], "elements": "O Si O O O O Si O O O Si O O Si O O Si Si Si O O Si O O O Si Si O Si O O O Si O O Si Si O O Si O Si O Si O O O O Si Si O O Si O O Si O O Si O O O O O O O Si O O O Si O O O Hf O O O O O Hf O O Hf O O Hf O O O Hf O O O Hf O O O Hf O Hf O O O O O O O O O O O Hf O O Hf Hf Hf O O Hf O O Hf Hf Hf Hf Hf Hf Hf O O O Hf Hf Hf O O O O O O Hf O O O O O Cs O O O O O O Cs Nb Nb Cs Cs O Nb Nb O", "tags": "01001000101100110111010010110011010010011000100000010010000101110110111111221222111211221221211221211122211212222211212222212122211111112111121211111111111111111111", "positions_angstrom": [[7.891, 5.193, 6.276], [9.338, 1.792, 10.34], [6.822, 0.282, 8.006], [1.609, 0.13, 7.956], [1.856, 1.581, 10.252], [0.536, 1.276, 5.834], [8.693, 3.921, 6.94], [8.406, 7.182, 7.977], [3.491, 8.983, 11.951], [0.491, 7.145, 7.869], [8.823, 4.687, 10.042], [7.812, 1.705, 9.832], [2.058, 3.404, 5.326], [9.74, 7.282, 8.916], [9.681, 6.096, 10.072], [7.079, 8.948, 9.888], [4.563, 2.6, 8.214], [2.362, 7.96, 11.37], [3.294, 5.102, 11.427], [7.309, 5.003, 10.564], [5.439, 8.671, 7.709], [9.966, 9.346, 11.131], [3.94, 5.146, 5.187], [1.858, 6.798, 5.596], [3.06, 5.22, 9.821], [4.308, 0.776, 5.886], [6.034, 5.979, 10.875], [0.897, 8.701, 11.66], [6.03, 9.64, 8.859], [7.02, 7.79, 5.803], [5.999, 9.745, 12.153], [3.92, 1.078, 11.853], [7.302, 1.797, 8.272], [9.84, 8.737, 9.636], [4.41, 7.724, 5.441], [0.564, 7.515, 6.273], [7.097, 8.71, 11.493], [9.622, 7.086, 5.645], [4.414, 2.258, 5.137], [3.17, 2.227, 10.968], [9.831, 0.506, 11.267], [1.221, 1.483, 8.758], [6.127, 2.892, 8.312], [3.434, 6.524, 5.923], [4.899, 5.196, 11.741], [3.928, 3.719, 7.26], [5.436, 10.142, 5.528], [4.317, 1.161, 7.477], [8.194, 6.815, 6.397], [3.628, 3.622, 5.671], [8.135, 2.38, 6.988], [2.501, 6.435, 12.041], [0.884, 2.815, 6.255], [3.536, 6.479, 7.533], [10.135, 1.542, 8.971], [1.424, 10.497, 6.334], [8.848, 4.271, 8.501], [2.868, 0.084, 5.598], [5.616, 8.594, 6.092], [9.463, 3.374, 10.868], [0.703, 9.109, 6.016], [6.636, 7.186, 11.784], [2.807, 3.584, 11.831], [4.82, 10.14, 9.846], [10.112, 3.799, 6.167], [4.099, 2.653, 9.741], [3.655, 6.557, 9.108], [1.507, 2.741, 7.771], [5.237, 6.602, 9.592], [8.647, 8.879, 11.999], [4.549, 10.12, 11.455], [2.768, 7.768, 9.793], [4.586, 4.095, 14.994], [3.254, 8.68, 20.913], [10.086, 0.667, 23.334], [8.338, 10.051, 23.047], [10.032, 1.009, 21.0], [6.586, 9.729, 24.858], [8.337, 7.327, 22.855], [8.334, 2.078, 22.847], [10.101, 5.33, 18.858], [8.416, 3.883, 19.141], [10.014, 3.587, 21.104], [4.835, 8.582, 24.436], [10.134, 7.143, 17.791], [3.059, 3.373, 20.878], [1.335, 8.583, 24.439], [1.334, 4.805, 23.049], [10.212, 1.601, 17.397], [4.835, 10.052, 23.044], [8.335, 3.329, 24.433], [9.79, 4.422, 17.091], [8.336, 4.802, 23.047], [6.554, 3.413, 20.859], [8.172, 7.544, 20.76], [3.087, 2.036, 24.803], [3.09, 7.288, 24.812], [8.039, 6.471, 19.041], [6.586, 5.916, 23.338], [3.158, 0.866, 21.252], [10.165, 0.053, 18.847], [7.938, 2.423, 15.888], [4.833, 4.804, 23.048], [6.582, 7.288, 24.806], [6.584, 2.037, 24.801], [3.067, 6.115, 21.205], [6.485, 4.762, 17.319], [4.832, 7.329, 22.852], [0.958, 9.181, 19.881], [4.833, 2.078, 22.847], [10.082, 2.035, 24.806], [1.335, 10.053, 23.046], [3.085, 0.667, 23.332], [1.332, 7.331, 22.857], [1.829, 7.53, 15.792], [8.393, 2.453, 20.768], [8.337, 8.581, 24.438], [3.09, 4.832, 19.353], [3.084, 9.729, 24.859], [1.332, 2.08, 22.849], [4.834, 3.329, 24.433], [10.087, 9.728, 24.862], [10.083, 7.286, 24.815], [1.478, 7.523, 20.795], [10.085, 5.919, 23.341], [1.189, 2.511, 20.722], [1.334, 3.331, 24.435], [6.587, 0.666, 23.331], [3.084, 5.919, 23.34], [6.786, 10.226, 19.453], [6.562, 8.78, 18.05], [3.129, 5.053, 17.352], [8.692, 9.242, 19.857], [6.469, 4.835, 19.325], [4.818, 7.412, 20.774], [4.81, 2.206, 20.665], [6.584, 4.477, 24.861], [4.842, 0.567, 19.254], [6.592, 6.154, 21.211], [10.067, 6.583, 20.989], [8.035, 7.56, 15.735], [10.085, 4.476, 24.863], [2.896, 10.201, 19.553], [3.083, 4.477, 24.863], [8.965, 9.684, 17.328], [8.15, 1.299, 18.972], [1.166, 4.014, 19.223], [3.239, 8.663, 18.217], [7.512, 4.985, 14.333], [5.025, 6.777, 15.614], [4.783, 3.57, 19.11], [6.364, 8.698, 20.771], [6.643, 0.904, 21.202], [0.938, 9.697, 17.372], [4.834, 6.158, 19.248], [4.832, 9.5, 15.768], [1.575, 7.963, 17.479], [8.245, 7.988, 17.425], [10.114, 10.222, 14.858], [1.497, 4.616, 15.029], [1.506, 1.146, 19.223], [8.81, 2.77, 17.376], [4.8, 5.188, 16.389], [1.617, 6.485, 19.071]]}, "structure_after_r2SCAN": {"cell_angstrom": [10.5, 10.5, 30.0], "elements": "O Si O O O O Si O O O Si O O Si O O Si Si Si O O Si O O O Si Si O Si O O O Si O O Si Si O O Si O Si O Si O O O O Si Si O O Si O O Si O O Si O O O O O O O Si O O O Si O O O Hf O O O O O Hf O O Hf O O Hf O O O Hf O O O Hf O O O Hf O Hf O O O O O O O O O O O Hf O O Hf Hf Hf O O Hf O O Hf Hf Hf Hf Hf Hf Hf O O O Hf Hf Hf O O O O O O Hf O O O O O Cs O O O O O O Cs Nb Nb Cs Cs O Nb Nb O", "tags": "01001000101100110111010010110011010010011000100000010010000101110110111111221222111211221221211221211122211212222211212222212122211111112111121211111111111111111111", "positions_angstrom": [[7.891, 5.193, 6.276], [9.343, 1.794, 10.336], [6.822, 0.282, 8.006], [1.609, 0.13, 7.956], [1.855, 1.588, 10.245], [0.536, 1.276, 5.834], [8.693, 3.921, 6.94], [8.406, 7.182, 7.977], [3.514, 8.988, 11.925], [0.491, 7.145, 7.869], [8.826, 4.687, 10.048], [7.818, 1.718, 9.821], [2.058, 3.404, 5.326], [9.74, 7.282, 8.916], [9.69, 6.093, 10.06], [7.083, 8.937, 9.868], [4.563, 2.6, 8.214], [2.373, 7.976, 11.356], [3.279, 5.108, 11.436], [7.308, 5.008, 10.551], [5.439, 8.671, 7.709], [9.972, 9.343, 11.131], [3.94, 5.146, 5.187], [1.858, 6.798, 5.596], [3.048, 5.222, 9.824], [4.308, 0.776, 5.886], [6.031, 5.975, 10.867], [0.913, 8.708, 11.621], [6.03, 9.64, 8.859], [7.02, 7.79, 5.803], [6.026, 9.778, 12.118], [3.936, 1.09, 11.831], [7.302, 1.797, 8.272], [9.838, 8.737, 9.626], [4.41, 7.724, 5.441], [0.564, 7.515, 6.273], [7.1, 8.716, 11.481], [9.622, 7.086, 5.645], [4.414, 2.258, 5.137], [3.168, 2.233, 10.973], [9.824, 0.502, 11.244], [1.221, 1.483, 8.758], [6.127, 2.892, 8.312], [3.434, 6.524, 5.923], [4.89, 5.197, 11.73], [3.928, 3.719, 7.26], [5.436, 10.142, 5.528], [4.317, 1.161, 7.477], [8.194, 6.815, 6.397], [3.628, 3.622, 5.671], [8.135, 2.38, 6.988], [2.509, 6.458, 12.028], [0.884, 2.815, 6.255], [3.536, 6.479, 7.533], [10.133, 1.547, 8.956], [1.424, 10.497, 6.334], [8.848, 4.271, 8.501], [2.868, 0.084, 5.598], [5.616, 8.594, 6.092], [9.473, 3.375, 10.854], [0.703, 9.109, 6.016], [6.604, 7.201, 11.763], [2.8, 3.59, 11.821], [4.822, 10.144, 9.833], [10.112, 3.799, 6.167], [4.084, 2.658, 9.728], [3.654, 6.55, 9.113], [1.507, 2.741, 7.771], [5.241, 6.572, 9.566], [8.649, 8.861, 11.975], [4.566, 10.136, 11.453], [2.782, 7.775, 9.776], [3.741, 2.516, 15.726], [2.498, 8.775, 20.715], [9.299, 0.725, 23.232], [7.552, 10.109, 22.945], [9.223, 1.106, 20.795], [5.8, 9.787, 24.757], [7.55, 7.385, 22.753], [7.547, 2.135, 22.746], [9.3, 5.605, 18.793], [7.783, 4.192, 19.31], [9.266, 3.586, 21.299], [4.049, 8.639, 24.334], [9.294, 7.436, 17.721], [2.306, 3.487, 20.74], [0.548, 8.641, 24.338], [0.548, 4.862, 22.948], [9.313, 1.95, 17.593], [4.048, 10.11, 22.943], [7.548, 3.386, 24.332], [8.898, 4.69, 17.024], [7.55, 4.86, 22.946], [5.745, 3.545, 20.811], [7.352, 7.692, 20.648], [2.3, 2.094, 24.701], [2.304, 7.345, 24.71], [7.165, 6.671, 18.884], [5.799, 5.974, 23.237], [2.385, 0.969, 21.161], [9.362, 0.254, 18.75], [7.539, 2.635, 15.585], [4.047, 4.862, 22.946], [5.796, 7.346, 24.705], [5.798, 2.094, 24.7], [2.273, 6.232, 21.094], [5.99, 4.084, 17.399], [4.045, 7.386, 22.75], [0.2, 9.285, 19.676], [4.047, 2.135, 22.746], [9.295, 2.093, 24.704], [0.548, 10.11, 22.945], [2.298, 0.725, 23.231], [0.546, 7.388, 22.755], [1.099, 7.599, 15.763], [7.637, 2.598, 20.722], [7.55, 8.638, 24.336], [2.282, 4.916, 19.239], [2.298, 9.787, 24.758], [0.545, 2.138, 22.748], [4.047, 3.386, 24.332], [9.3, 9.785, 24.761], [9.296, 7.343, 24.714], [0.726, 7.645, 20.663], [9.298, 5.976, 23.24], [0.399, 2.64, 20.664], [0.547, 3.388, 24.334], [5.801, 0.723, 23.23], [2.298, 5.976, 23.238], [5.972, 10.408, 19.335], [5.694, 8.93, 17.956], [2.288, 4.57, 17.314], [7.873, 9.375, 19.696], [5.75, 4.902, 19.304], [4.046, 7.478, 20.671], [4.032, 2.29, 20.588], [5.798, 4.534, 24.759], [4.051, 0.737, 19.156], [5.826, 6.253, 21.106], [9.277, 6.743, 20.774], [7.125, 7.713, 15.706], [9.298, 4.534, 24.762], [2.139, 10.363, 19.426], [2.297, 4.534, 24.761], [8.042, 9.997, 17.213], [7.186, 1.557, 18.89], [0.286, 4.267, 19.318], [2.404, 8.918, 17.993], [6.862, 5.202, 14.444], [4.321, 5.296, 15.401], [4.044, 3.652, 18.944], [5.559, 8.802, 20.639], [5.828, 1.0, 21.115], [0.022, 9.935, 17.157], [4.075, 6.21, 19.121], [3.983, 8.302, 15.658], [0.711, 8.233, 17.38], [7.41, 8.267, 17.366], [9.224, 10.844, 14.838], [0.72, 4.765, 15.09], [0.753, 1.287, 19.129], [7.866, 3.069, 17.276], [4.052, 3.986, 16.655], [0.89, 6.669, 18.885]]}, "run_times": ["melt and quench of 2 cells with the learned potential PET-MAD, 64 runs (164 atoms): 2,175 to 7,073 s each on 4 vCPUs (AMD EPYC, Intel Xeon).", "r²SCAN relaxation, 127 runs (164 atoms): 113 to 1,420 s each on 16 vCPUs (AMD EPYC, Intel Xeon).", "HSE06 single point, 4 runs (164 atoms): 481 to 994 s each on 16 vCPUs (AMD EPYC, Intel Xeon)."]}